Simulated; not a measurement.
{"formula": "Ti4Pd5Zn", "space_group": "P4/mmm", "property": "a calculation that gave no result", "of": {"calculation": "magnetocrystalline anisotropy", "settings": {"functional": "r2SCAN", "self-consistent": false}}, "method": {"name": "magnetocrystalline anisotropy, for the crystal as relaxed in r²SCAN", "program": "dft"}, "notes": ["The remaining notes are on the crystal's structure and ground state.", "r²SCAN can give a metal moments that are too large, or that the real one lacks, and can choose the wrong order."], "caution": "The crystal's structure or ground state is in some doubt; see the notes after the results.", "structure": {"cell": {"a": 2.838, "c": 18.8}, "sites": [["Ti", "2g", 0, 0, 0.1023], ["Ti", "2g", 0, 0, 0.3071], ["Pd", "1c", 0.5, 0.5, 0], ["Pd", "2h", 0.5, 0.5, 0.2045], ["Pd", "2h", 0.5, 0.5, 0.4076], ["Zn", "1b", 0, 0, 0.5]], "relaxed_in": "r²SCAN", "starting_structure": "a calculated one from the Alexandria database"}, "ground_state": {"method": "r²SCAN", "program": "dft", "energy_above_hull_meV_per_atom": 27, "magnetic_order": "antiferromagnetic", "kind_of_order_is_decided_in_this_method": false}, "notes_on_the_results": {"notes": ["The anisotropy is not settled, since the spins' response to spin–orbit coupling could not be solved.", "The remaining notes are on the crystal's structure and ground state.", "The magnetic order is undecided, since the lowest states are too close to rank with confidence."]}, "run_times": {"this_calculation": ["r²SCAN single point with force-theorem magnetic anisotropy, stopped by an error (10 atoms, 242 k-points, spin-polarised): 55 s on 16 vCPUs (AMD EPYC)."]}}